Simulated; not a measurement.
{"formula": "Ga2Ge2O7", "space_group": "P2_1/c", "property": "Seebeck coefficient against doping and temperature", "of": {"carriers": "holes"}, "method": {"name": "Boltzmann equation at a constant relaxation time, on HSE06's bands with spin–orbit coupling, as our own script fitted them to its levels and r²SCAN's", "program": "The DFT code and BoltzTraP2 26.3.1", "known_error": "In our only tests with gaps over 1 eV in r²SCAN, on three oxides and TiCoSb, whose gaps reach 2.2 eV, it fell short of all 14 measured coefficients, typically by a third. Our checks add no k-points between the lines that a note describes, so a value can occasionally be off by several times what they show, above all where many bands cross near an edge, as in a supercell."}, "notes": ["Each mass is that of one parabolic band with as many holes and the same conductivity or Seebeck coefficient.", "The values without an axis are for grains of all orientations side by side. In so low a symmetry the axes are the conductivity's principal ones, which are found anew at each doping and temperature.", "While one sign of carrier conducts, the coefficient depends on how the relaxation time changes with energy, and not on its length. The second set of values has scattering in proportion to the density of states, which in doped crystals missed measurements by more, nearly always falling short, and sometimes had the wrong sign.", "Doping only moves the Fermi level in the static crystal's bands, which is crude at 10²¹ per cm³. Phonon drag and polarons are left out, and whether the crystal can be so doped or so heated isn't calculated.", "The remaining notes are on the crystal's structure and ground state.", "The gap in r²SCAN is typically 20 to 30% too narrow, by our tests."], "caution": "Some of these results are doubtful; see the notes after them.", "structure": {"cell": {"a": 4.984, "b": 9.688, "c": 5.583, "beta": 103.08}, "sites": [["Ga", "4e", 0.3407, 0.1859, 0.6564], ["Ge", "4e", 0.1577, 0.6033, 0.323], ["O", "2a", 0, 0, 0], ["O", "4e", 0.1005, 0.2186, 0.3253], ["O", "4e", 0.3073, 0.5012, 0.1384], ["O", "4e", 0.42, 0.7096, 0.5006]], "relaxed_in": "r²SCAN", "starting_structure": "a calculated one from the Alexandria database"}, "values": {"net_doping_per_cm3": [1e+18, 1e+19, 1e+20, 1e+21], "seebeck_coefficient_microvolt_per_K": {"300 K": [782, 584, 386, 191], "600 K": [835, 637, 438, 239], "900 K": [864, 665, 467, 268]}, "seebeck_coefficient_with_scattering_by_density_of_states_microvolt_per_K": {"300 K": [731, 533, 337, 158], "600 K": [818, 620, 422, 227], "900 K": [863, 664, 466, 270]}, "seebeck_coefficient_by_axis_microvolt_per_K": {"best conducting": {"300 K": [780, 582, 384, 189], "600 K": [833, 634, 436, 237], "900 K": [861, 662, 464, 265]}, "second": {"300 K": [815, 617, 418, 216], "600 K": [853, 655, 456, 256], "900 K": [880, 681, 483, 284]}, "third": {"300 K": [782, 584, 387, 196], "600 K": [846, 648, 450, 252], "900 K": [884, 686, 487, 289]}}, "conductivity_over_relaxation_time_1e18_per_ohm_m_s": {"300 K": [0.0094, 0.094, 0.93, 8.8], "600 K": [0.0067, 0.067, 0.66, 6.3], "900 K": [0.0052, 0.052, 0.51, 4.9]}, "conductivity_over_relaxation_time_by_axis_1e18_per_ohm_m_s": {"best conducting": {"300 K": [0.025, 0.25, 2.5, 23], "600 K": [0.017, 0.17, 1.7, 16], "900 K": [0.013, 0.13, 1.3, 13]}, "second": {"300 K": [0.0017, 0.017, 0.17, 1.7], "600 K": [0.0014, 0.014, 0.14, 1.4], "900 K": [0.0012, 0.012, 0.12, 1.2]}, "third": {"300 K": [0.0015, 0.015, 0.15, 1.4], "600 K": [0.0011, 0.011, 0.11, 1.1], "900 K": [0.00094, 0.0094, 0.093, 0.91]}}, "fermi_level_below_the_valence_band_top_eV": {"300 K": [-0.17, -0.11, -0.05, 0.01], "600 K": [-0.4, -0.28, -0.16, -0.04], "900 K": [-0.65, -0.47, -0.29, -0.11]}, "conductivity_mass_in_electron_masses": {"300 K": [3.0, 3.0, 3.0, 3.2], "600 K": [4.2, 4.2, 4.3, 4.5], "900 K": [5.5, 5.5, 5.5, 5.7]}, "seebeck_mass_in_electron_masses": {"300 K": [9.4, 9.4, 9.3, 8.9], "600 K": [7.0, 7.0, 7.0, 6.7], "900 K": [5.8, 5.8, 5.8, 5.6]}, "highest_power_factor_over_relaxation_time_1e10_W_per_m_K2_s": {"300 K": 32, "600 K": 36, "900 K": 35}, "doping_at_that_power_factor_per_cm3": {"300 K": 1e+21, "600 K": 1e+21, "900 K": 1e+21}, "seebeck_coefficient_at_that_power_factor_microvolt_per_K": {"300 K": 191, "600 K": 239, "900 K": 268}, "gap_of_these_bands_eV": 4.55}, "ground_state": {"method": "r²SCAN", "program": "dft", "energy_above_hull_meV_per_atom": 56, "magnetic_order": "none"}, "notes_on_the_results": {"notes": ["The bands are r²SCAN's, corrected by a fit to HSE06's own levels at 39 k-points. Near the edges the fit misses a point that is left out of it by about 4 meV, on average.", "The bands have a gap of 4.55 eV, against a gap of 3.36 eV in r²SCAN with spin–orbit coupling.", "Within 0.3 eV of their top, the valence bands have maxima at Γ (one valley), at the zone-boundary point k = (0.5, 0, 0) (one valley, 0.03 eV lower), at the zone-boundary point k = (0, 0.5, 0) (one valley, 0.03 eV lower), at a point near k = (0.38, 0, 0.31) (2 valleys, 0.10 eV lower) and further off at other points. Here k is in the reciprocal axes of the conventional cell. Valleys with a barrier of under 15 meV between them count as one. Where two bands cross, the interpolation can make the crossing look like a valley.", "The sums count the calculated bands' states within 1.2 eV of the band edges, with BoltzTraP2's limit on the Fermi function's argument (fd._FD_XMAX) set to 60. For the second set, our script finds the mean squared velocity at each energy in bins of 0.005 meV, on up to eight randomly shifted k-meshes.", "BoltzTraP2 interpolated the bands from 1,242 k-points that symmetry leaves distinct, and misses further points near the edges by about 1 meV. The crystal's lattice planes lie up to 9.7 Å apart, so each k-point near a band edge was put on a line of 16 across the zone, at right angles to those planes. As a check, the sums were repeated with lines of half as many, and with a Fourier series that is smoother from one line to the next, each time with other random shifts. That changes the given tables of Seebeck coefficients and conductivities by 4% or less, with a coefficient's size taken as at least 86 μV/K and at most 500.", "The highest power factor is sought among the dopings of 10¹⁷ to 10²¹ per cm³ that give the coefficient the carriers' own sign, and leave the Fermi level within 0.5 eV of the gap. At 300, 600 and 900 K it is still rising at one of those limits.", "The remaining notes are on the crystal's structure and ground state.", "Another structure of this formula, one built by analogy in space group C2/c, lies 20 meV per atom below the crystal."]}, "run_times": {"this_property": ["r²SCAN+SOC single point with band energies, 8 runs (22 atoms, 40 k-points): from 16 s (bands at 9 k-points) to 44 s (bands at 67 k-points) on 16 vCPUs (AMD EPYC), summing to 4.1 min.", "Gaussian-process model of a hybrid's correction to the bands, 3 runs: 2 to 3 s each on 4 vCPUs (Intel Xeon), summing to 7 s.", "HSE06+SOC single point with band energies, 4 runs (22 atoms, 20 k-points, light settings): from 57 s (bands at 6 k-points) to 81 s (bands at 9 k-points) on 32 vCPUs (AMD EPYC), summing to 4.8 min.", "r²SCAN+SOC single point with band energies, 12 runs (22 atoms, 40 k-points): from 40 s (bands at 80 k-points) to 3.4 min (bands at 79 k-points) on 16 vCPUs (Intel Xeon), summing to 16 min.", "BoltzTraP2, band interpolation and Boltzmann transport, 3 runs (22 atoms, 16 bands): from 35 s (669 irreducible k-points) to 45 s (1,242 irreducible k-points) on 4 vCPUs (AMD EPYC), summing to 2.1 min.", "BoltzTraP2, band interpolation and search for valleys (22 atoms, 16 bands, 292 irreducible k-points): 5 s on 4 vCPUs (AMD EPYC).", "Together these used 8.1 vCPU-hours."]}}